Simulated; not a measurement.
{"formula": "CaZnGe", "space_group": "P6_3/mmc", "property": "surface energy and work function", "of": {"face": "(1 0 -1 2)", "termination": "ZnGe, with 2 Ca at 0.46 Å beneath it as cut"}, "method": {"name": "r²SCAN on a slab", "program": "dft"}, "notes": ["The cut breaks 12.7 Ca–Ge (3.21 Å), 12.7 Ca–Zn (3.21 Å) and 4.2 Zn–Ge (2.46 Å) bonds per nm², for the two new faces together.", "The slab is bare and stoichiometric. A learned potential (PET-OMat) chose its cut and starting positions, from which r²SCAN relaxed it, with its middle held."], "caution": "Some of these results are doubtful; see the notes after them.", "values": {"surface_energy_J_per_m2": null, "work_function_eV": null}, "structure": {"cell": {"a": 4.256, "c": 8.267}, "sites": [["Ca", "2a", 0, 0, 0], ["Zn", "2c", "1/3", "2/3", 0.25], ["Ge", "2d", "1/3", "2/3", 0.75]], "relaxed_in": "r²SCAN", "starting_structure": "a calculated one from the Materials Project", "slab": {"atoms": 30, "thickness_A": 13.8, "surface_cell": {"a": 4.26, "b": 11.08, "gamma": 90.0}}}, "ground_state": {"method": "r²SCAN", "program": "dft", "energy_above_hull_meV_per_atom": 0, "magnetic_order": "none"}, "notes_on_the_results": {"notes": ["More than 3.5 Å below the face, neighbouring atoms move 0.6 Å against each other as the slab relaxes, so it may no longer be a piece of this crystal. So its figures are unreliable, and none is given as a value.", "The remaining notes are on the crystal's structure and ground state.", "Learned potentials relaxed some other structures of this formula and put them higher, and DFT didn't calculate them, so one may still be lower."], "on_the_method": {"known_error": "None applies, since it gives no value."}}, "run_times": {"this_property": ["The learned potential PET-OMat, first guess at the structure, which DFT may not use (6 atoms): 10 s on 4 vCPUs (AMD EPYC).", "The learned potential PET-OMat, screening and relaxations of candidate slabs, 3 runs (at most 112 atoms): from 30 s (1 face) to 7.0 min (13 faces) on 16 vCPUs (AMD EPYC), summing to 8.8 min.", "r²SCAN relaxation in a fixed cell, 5 runs (cell with vacuum): from 17 s (12 atoms, 81 k-points, 6 steps) to 68 s (24 atoms, 45 k-points, 7 steps) on 16 vCPUs (AMD EPYC), summing to 4.1 min.", "r²SCAN single point, 5 runs: from 20 s (12 atoms, 832 k-points) to 55 s (24 atoms, 91 k-points, cell with vacuum) on 16 vCPUs (AMD EPYC), summing to 3.2 min.", "r²SCAN single point, 4 runs: from 16 s (6 atoms, 1,352 k-points) to 70 s (6 atoms, 1,560 k-points) on 4 vCPUs (AMD EPYC), summing to 3.0 min.", "Together these used 4.5 vCPU-hours.", "These runs were for 5 cuts of its faces together."]}}